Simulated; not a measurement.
{"formula": "Na2FePdO4", "space_group": "P2/m", "property": "magnetic ground state among collinear orders", "method": {"name": "r²SCAN+U (U = 2.5 eV on Fe)", "program": "dft", "known_error": "On oxides and halides with a U in our tests, it told rightly whether a magnet has a net moment or is an antiferromagnet in 158 of 184, missed measured ordered moments by 0.3 μB on average, and gave an order to 10 of 11 that really have none. Its competing phases and elements may have used any of our builds. Put on one zero, their energies agreed within 0.13 meV per atom in nine of ten, but about one magnetic run in fifty ended in another state."}, "notes": ["The moments are spins alone, and a site's is that within a sphere whose radius is about 0.4 of its atom's shortest bond.", "A label such as O1 counts that element's sites, in the structure's order."], "caution": "Some of these results are doubtful; see the notes after them.", "structure": {"cell": {"a": 5.283, "b": 3.141, "c": 5.536, "beta": 107.13}, "sites": [["Na", "1a", 0, 0, 0], ["Na", "1e", 0.5, 0.5, 0], ["Fe", "1f", 0, 0.5, 0.5], ["Pd", "1g", 0.5, 0, 0.5], ["O", "2m", 0.2349, 0, 0.7013], ["O", "2n", 0.2459, 0.5, 0.2883]], "relaxed_in": "r²SCAN+U (U = 2.5 eV on Fe)", "starting_structure": "a calculated one from the Alexandria database"}, "values": {"magnetic_order": "antiferromagnetic", "kind_of_order_is_decided_in_this_method": false, "net_moment_μB_per_formula_unit": 0.0, "site_moments_μB": {"Fe": [3.95, -3.95], "Pd": [0.54, -0.54], "O1": [0.2, -0.2], "O2": [0.05, -0.05]}, "list_of_orders": [{"order": "the ground state's order (spins opposed in all of the Fe–Pd pairs at 3.06 Å, none of the Fe–Fe pairs at 3.14 Å and all at 5.57 Å)", "energy_meV_per_magnetic_atom": -23}, {"order": "spins opposed in all of the Fe–Pd pairs at 3.06 Å, none of the Fe–Fe pairs at 3.14 Å and half at 5.57 Å", "energy_meV_per_magnetic_atom": -22}, {"order": "Fe opposed to Pd (spins opposed in all of the Fe–Pd pairs at 3.06 Å, none of the Fe–Fe pairs at 3.14 Å and none at 5.57 Å)", "energy_meV_per_magnetic_atom": -21}, {"order": "parallel spins", "energy_meV_per_magnetic_atom": 0}]}, "ground_state": {"method": "r²SCAN+U", "program": "dft", "energy_above_hull_meV_per_atom": 66}, "notes_on_the_results": {"notes": ["By their coarse meshes of k-points, the list's energies can be several meV off.", "The magnetic order is undecided, since the lowest states are too close to rank with confidence. One of them has a net moment of 4.0 μB per formula unit, and the values are for another. Spins are opposed in all of the Fe–Pd pairs at 3.07 Å and in none of the Fe–Fe pairs at 3.14 Å.", "This is the lowest state found from 13 collinear starts. The list's distances and energies, per Fe or Pd atom, are from rougher runs with fewer k-points, on the structure relaxed from parallel spins. With the two compared states relaxed and with the full k-points, this state lies 27 meV per Fe or Pd atom below parallel spins. The list leaves out further states, from −13.2 up.", "The electrons with a U may settle in several states, and this is the lowest that a search found in this cell.", "The crystal comes out as a metal with its U, which suits insulators: a U favours moments, and an order of charges or orbitals that would open a gap can be missed."]}}